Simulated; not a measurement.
{"formula": "Pb4Fe3O8Cl", "space_group": "P4/mmm", "property": "magnetocrystalline anisotropy and orbital moments", "method": {"name": "r²SCAN with spin–orbit coupling, in the projected form, by second variation", "program": "dft", "known_error": "On insulators with first-row d³ or high-spin d⁵ ions in our tests, it missed the measured anisotropy by up to 0.35 meV per magnetic atom. On eight of those in the DFT code, second variation missed by up to 0.13 meV, which was half of that crystal's measured value, and gave the wrong sign for one with a tiny anisotropy. r²SCAN has no unique form for spins that can tilt. On 60 random magnets with small cells, in the DFT code but with older PAW data and coarser k-meshes, the spin–orbit part in its multicollinear form, which we trust less, differed from the projected form's by a median of 21%, and had the other sign for 6. In the projected form, second variation came within 10% of self-consistent runs for 56 of the 58 of those that had both."}, "notes": ["With so heavy an element, second variation can be a third off a self-consistent result.", "None of the insulators with first-row d³ or high-spin d⁵ ions that we set against measurement had a measured anisotropy over 0.3 meV per magnetic atom. Where the calculated one was larger, PBE and r²SCAN have differed by as much as a factor of two or three.", "The anisotropy is for 0 K, and includes the dipolar energy. We haven't tested the orbital moments against measurements.", "The remaining notes are on the crystal's structure and ground state.", "In our tests on oxides, the gap in r²SCAN with a U missed measured ones by 0.5 eV on average, and was about as often too wide as too narrow.", "With spin–orbit coupling a gap in r²SCAN+U is usually too narrow, so it needn't be nearer the real one than the gap without.", "r²SCAN+U can choose the wrong magnetic order, or give one to a crystal that really has none."], "caution": "The crystal's structure or ground state is in some doubt; see the notes after the results.", "values": {"anisotropy_constant_MJ_per_m3": -1.0, "anisotropy_energy_meV_per_magnetic_atom": -0.49, "easy_plane_at_right_angles_to": "c", "direction_is_clear_of_the_known_error": true, "orbital_moments_μB": {"spins along c": {"Fe1": 0.02, "Fe2": 0.016}, "spins along a": {"Fe1": 0.02, "Fe2": 0.022}}}, "structure": {"cell": {"a": 3.926, "c": 15.362}, "sites": [["Pb", "2g", 0, 0, 0.1155], ["Pb", "2g", 0, 0, 0.3781], ["Fe", "1c", 0.5, 0.5, 0], ["Fe", "2h", 0.5, 0.5, 0.2552], ["O", "2f", 0, 0.5, 0], ["O", "2h", 0.5, 0.5, 0.1339], ["O", "4i", 0, 0.5, 0.2871], ["Cl", "1d", 0.5, 0.5, 0.5]], "relaxed_in": "r²SCAN+U (U = 2.5 eV on Fe)", "starting_structure": "a calculated one from the Materials Project"}, "measured": ["The measured direction of the moments is in the basal plane, at 10 K, by neutron diffraction, on a powder (Knee and Weller, Journal of Materials Chemistry, 2001).", "A measured direction is that of the real order, which may not be the calculated one, and can change with temperature."], "ground_state": {"method": "r²SCAN+U", "program": "dft", "energy_above_hull_meV_per_atom": 19, "magnetic_order": "antiferromagnetic"}, "notes_on_the_results": {"notes": ["In the calculated order, spins are opposed in all of the Fe1–Fe2 pairs at 3.92 Å and in all of the Fe1–Fe1 pairs at 3.93 Å. An element's sites are numbered as they come in the structure. The real crystal's pattern can be another.", "Spin–orbit coupling is added to the collinear state by second variation. In r²SCAN the spin moments within atomic spheres are Fe1 ±3.76, Fe2 ±3.62, O2 ±0.14 μB. This calculation leaves out the U, so its moments and gap differ from the ground state's. Without spin–orbit coupling, and on a rough k-mesh, the gap is about 1.7 eV.", "The spins lie in the plane at right angles to c. Along c they cost 0.49 meV per magnetic atom more, so K = −1.00 MJ/m³.", "In meV per magnetic atom, the energy along a less that along c is made of −0.50 from spin–orbit coupling in second variation and +0.01 from the dipolar fields between the atoms (without a sample's shape). Half the change in each element's spin–orbit energy is Pb −0.18, Fe −0.32, O +0.00, Cl +0.00. That splits what two elements cause together equally between them, and would add up to the first part if second order were exact.", "Orbital moments are means over a site's atoms, projected on orthogonalised (Löwdin) atomic orbitals, in second variation, and positive where parallel to the atom's spin.", "The dipolar part is summed over the spin density of the run without spin–orbit coupling. It leaves out each atom's field on itself, taking an atom to be all the points that lie nearest to it.", "In its projected form, r²SCAN sees the spin density only along the direction that is being tested, so a tilt of the spins away from that direction has no exchange field.", "The finest k-mesh has 200 points, with a smearing of 0.05 eV. The directions are compared by their free energies at that smearing. The PAW data and the cutoff, of 594 eV, are the defaults of the DFT code.", "The remaining notes are on the crystal's structure and ground state.", "The ground state's band edges weren't searched for again with spin–orbit coupling, so its gap with that may be too wide."]}, "run_times": {"this_property": ["r²SCAN single point (32 atoms, 25 k-points, spin-polarised): 19 s on 8 vCPUs (Intel Xeon).", "NumPy and SciPy, dipolar sum over the spin density: 25 s on 8 vCPUs (Intel Xeon).", "r²SCAN single point with force-theorem magnetic anisotropy, continued from the converged state, 2 runs (32 atoms, 25 k-points, spin-polarised): 92 s and 4.1 min (200-point k-mesh for the non-self-consistent bands) on 8 vCPUs (Intel Xeon).", "Together these used 51 vCPU-minutes."]}}